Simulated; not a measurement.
{"formula": "Bi6TiO8(PO4)2", "space_group": "C2", "property": "spin–orbit splittings at the band edges", "method": {"name": "r²SCAN with spin–orbit coupling", "program": "dft", "known_error": "In our tests on 11 semiconductors with no atom heavier than tellurium, r²SCAN's split-off energies were typically 5% under the measured ones (in Carrier and Wei, arXiv:cond-mat/0403409), while its gaps are usually too narrow, and its spin splittings have had only one test against measurement (Sakano et al., arXiv:1205.3005)."}, "notes": ["The bands, and so the gap, were made self-consistent with spin–orbit coupling, with no atom moved.", "Coordinates of k are in the reciprocal axes of the conventional cell."], "structure": {"cell": {"a": 15.32, "b": 5.401, "c": 11.311, "beta": 132.47}, "sites": [["Bi", "4c", 0.0108, 0, 0.6779], ["Bi", "4c", 0.161, 0.4523, 0.9857], ["Bi", "4c", 0.1615, 0.4982, 0.6524], ["Ti", "2a", 0, 0.0185, 0], ["P", "4c", 0.1421, 0.5344, 0.2712], ["O", "2b", 0, 0.254, 0.5], ["O", "2b", 0, 0.7428, 0.5], ["O", "4c", 0.0671, 0.5187, 0.3156], ["O", "4c", 0.0878, 0.0715, 0.9439], ["O", "4c", 0.1017, 0.7726, 0.1633], ["O", "4c", 0.1143, 0.3101, 0.1638], ["O", "4c", 0.1681, 0.2652, 0.8178], ["O", "4c", 0.1725, 0.7612, 0.8224], ["O", "4c", 0.2253, 0.0567, 0.5912]], "relaxed_in": "r²SCAN", "starting_structure": "a calculated one from the Materials Project"}, "values": {"r²SCAN_gap_without_the_coupling_eV": 2.99, "r²SCAN_gap_with_the_coupling_eV": 3.0, "valence_top_at": "near k = (0.92, 0.42, −0.5)", "conduction_bottom_at": "zone-boundary point k = (1, 0, 0)", "valence_spin_splitting_meV": 7, "conduction_spin_splitting_meV": 0, "conduction_spin_splitting_coefficient_α_eV_Å": "under 0.05"}, "ground_state": {"method": "r²SCAN", "program": "dft", "energy_above_hull_meV_per_atom": 0, "magnetic_order": "none"}, "notes_on_the_results": {"notes": ["Without the coupling, neither edge is a threefold level that lies clear of the other bands, so no split-off energy is given.", "Spins at the valence edge: the band's two branches lie 7.2 meV apart. The edge is a valley away from the k-points at which time reversal makes them meet, so it has no linear coefficient.", "Spins at the conduction edge: the band's two branches lie within 1 meV of each other. Near the zone-boundary point k = (1, 0, 0) they have no splitting that is linear in k, or one with a coefficient under 0.05 eV Å. The fit gives about 0.016, which is too small to be resolved here.", "The remaining notes are on the crystal's structure and ground state.", "Without spin–orbit coupling, a wide gap in r²SCAN of an oxide of Bi is typically within about 10% of the measured edge of absorption."]}, "run_times": {"this_property": ["r²SCAN+SOC single point with band energies (25 atoms, 24 k-points, with a search for the band edges over many further k-points): 1.8 min on 16 vCPUs (AMD EPYC)."]}}